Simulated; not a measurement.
{"formula": "Ba2DyBiO6", "space_group": "Fm-3m", "property": "Bader charges", "method": {"name": "r²SCAN, with Bader's analysis of the density", "program": "our DFT code", "known_error": "In our tests on ten compounds of lanthanides with 4f in the core, our DFT code's charge on the lanthanide was 0.03 to 0.08 e higher than VASP's, and no other element's differed by more."}, "notes": ["A Bader charge is not an oxidation state: in a salt it's usually smaller, and in an alloy it also counts how the atoms share the space.", "Our own script averages the atoms' charges, and gives any maximum of the density on a bond between two like atoms of a non-metal or metalloid to those atoms.", "The values leave out spin–orbit coupling.", "The remaining notes are on the crystal's structure and ground state.", "A real form can lie above another if it is made at high pressure or temperature. DFT can also misrank two forms, as r²SCAN puts rutile above anatase, and hcp Co above bcc.", "Dy is calculated as trivalent, with its 4f electrons held in the core, so their moment and levels are left out. Its PAW file is pslibrary's, regenerated with an added f projector that was set by agreement with VASP.", "The gap in r²SCAN is usually too narrow, but the 4f levels that are left out, above all Pr's and Tb's, can really lie inside a wide gap, and make the real one narrower still.", "The ground state's values with spin–orbit coupling are our DFT code's without it, plus the changes that VASP finds in r²SCAN, since our DFT code can't add it with our PAW files that hold 4f electrons in the core."], "structure": {"cell": {"a": 8.605}, "sites": [["Ba", "8c", 0.25, 0.25, 0.25], ["Dy", "4a", 0, 0, 0], ["Bi", "4b", 0.5, 0.5, 0.5], ["O", "24e", 0.2571, 0, 0]], "relaxed_in": "r²SCAN", "starting_structure": "a measured one from the Crystallography Open Database"}, "values": {"mean_charges_e": {"Ba": 1.6, "Dy": 2.17, "Bi": 2.62, "O": -1.33}, "mean_basin_volumes_Å3": {"Ba": 23.8, "Dy": 12.7, "Bi": 11.9, "O": 14.5}}, "ground_state": {"method": "r²SCAN", "program": "our DFT code", "energy_above_hull_meV_per_atom": 6, "magnetic_order_without_4f_moments": "none"}, "notes_on_the_results": {"notes": ["The remaining notes are on the crystal's structure and ground state.", "The crystal lies 6 meV per atom above another structure of this formula, one built by analogy with a form of Ba₂TbBiO₆, in space group C2/m."]}, "run_times": {"this_property": ["Our DFT code, r²SCAN single point with Bader charges (10 atoms, 6×6×6 k-mesh): 10 s on 4 vCPUs (AMD EPYC)."]}}